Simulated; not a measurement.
{"formula": "Cs3KW2S8", "space_group": "P-3m1", "property": "spin–orbit splittings at the band edges", "method": {"name": "r²SCAN with spin–orbit coupling", "program": "dft", "known_error": "In our tests on 11 semiconductors with no atom heavier than tellurium, r²SCAN's split-off energies were typically 5% under the measured ones (in Carrier and Wei, arXiv:cond-mat/0403409), while its gaps are usually too narrow, and its spin splittings have had only one test against measurement (Sakano et al., arXiv:1205.3005)."}, "notes": ["The bands, and so the gap, were made self-consistent with spin–orbit coupling, with no atom moved.", "The crystal has an inversion, which with time reversal keeps every level twofold, so no band's spins are split.", "Coordinates of k are in the reciprocal axes of the conventional cell.", "The remaining notes are on the crystal's structure and ground state.", "The gap in r²SCAN+rVV10 is typically 20 to 30% too narrow, by our tests."], "structure": {"cell": {"a": 7.376, "c": 9.871}, "sites": [["Cs", "1a", 0, 0, 0], ["Cs", "2d", "1/3", "2/3", 0.3583], ["K", "1b", 0, 0, 0.5], ["W", "2d", "1/3", "2/3", 0.7874], ["S", "2d", "1/3", "2/3", 1.0066], ["S", "6i", 0.1722, 0.8278, 0.7096]], "relaxed_in": "r²SCAN+rVV10", "starting_structure": "a calculated one from the Alexandria database"}, "values": {"r²SCAN_gap_without_the_coupling_eV": 2.44, "r²SCAN_gap_with_the_coupling_eV": 2.42, "valence_top_at": "near k = (0, 0, 0.33)", "conduction_bottom_at": "M", "valence_spin_splitting_meV": 0, "valence_spin_splitting_coefficient_α_eV_Å": 0, "conduction_spin_splitting_meV": 0, "conduction_spin_splitting_coefficient_α_eV_Å": 0}, "ground_state": {"method": "r²SCAN+rVV10", "program": "dft", "energy_above_hull_meV_per_atom": 43, "magnetic_order": "none"}, "notes_on_the_results": {"notes": ["Without the coupling, neither edge is a threefold level that lies clear of the other bands, so no split-off energy is given."]}, "run_times": {"this_property": ["r²SCAN single point, 2 runs (14 atoms): 10 s (18 k-points) and 14 s (100 k-points) on 4 vCPUs (Intel Xeon).", "r²SCAN single point with band energies, 2 runs (14 atoms, 18 k-points): 17 s (bands at 19 k-points) and 20 s (bands at 25 k-points) on 4 vCPUs (Intel Xeon).", "r²SCAN+SOC single point with band energies (14 atoms, 18 k-points, with a search for the band edges over many further k-points): 19 s on 16 vCPUs (Intel Xeon).", "Together these used 9.1 vCPU-minutes."]}}